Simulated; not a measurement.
{"formula": "Sc2Pd4GeSi", "space_group": "Amm2", "property": "orbital make-up of the electronic states", "method": {"name": "r²SCAN, with Löwdin's projections of the states", "program": "our DFT code", "known_error": "In our tests on 61 crystals, our DFT code and VASP agreed within 0.05 eV on a centre and 1 point on a share nine times in ten, but another choice of orbitals often changes a share by 10 to 60% of itself, and typically moves a centre by 0.1 eV, or by 0.3 for an early metal's d and 0.7 for a metal's p."}, "notes": ["Our DFT code projects the states on free atoms' orbitals, made orthogonal by Löwdin's method, and our own script averages over energy, so counts and shares are approximate.", "A shell's centre is the mean energy of the middle 80% of its filled states, over all its element's atoms, and its marks are the means around their 10% and 90% points. Its count includes its share of the bonds, so a formally empty shell has one too.", "Energies are from the Fermi level, and states are counted down to −12 eV, or −17 for Sc 3d, Ge 4s, Ge 4p and Si 3p. A shell may have gaps between its marks, so its centre is a mean and needn't be a level. Weight in a distant band can pull a mark far out, and the centre too.", "Densities of states are of both spins, and are converged to about 5%, except beside narrow peaks and in dips. Those at the Fermi level are averaged over about 0.1 eV, so beside a steep edge they take in its tail.", "The rest of the states lies in shells that aren't named, such as most elements' outer s, or in no orbital, as between the atoms. Most metals' empty p shells aren't projected on, so their neighbours' counts and shares take in part of that weight.", "The d shell of Sc is wide enough to take in part of the neighbours' states, so its weight in the filled states and at the Fermi level can be too high."], "structure": {"cell": {"a": 7.128, "b": 3.652, "c": 9.977}, "sites": [["Sc", "2a", 0, 0, 0], ["Sc", "2b", 0.5, 0, 0.0906], ["Pd", "4c", 0.2032, 0, 0.6809], ["Pd", "4c", 0.3073, 0, 0.405], ["Ge", "2a", 0, 0, 0.2818], ["Si", "2b", 0.5, 0, 0.8088]], "relaxed_in": "r²SCAN", "starting_structure": "a calculated one from the Open Quantum Materials Database"}, "values": {"filled_shells": {"Sc 3d": {"electrons_per_atom": 1.8, "centre_eV": -2.25, "lower_mark_eV": -5.7, "upper_mark_eV": -0.4}, "Pd 4d": {"electrons_per_atom": 9.2, "centre_eV": -3.73, "lower_mark_eV": -5.4, "upper_mark_eV": -2.1}, "Ge 4s": {"electrons_per_atom": 1.4, "centre_eV": -9.35, "lower_mark_eV": -10.8, "upper_mark_eV": -2.3}, "Ge 4p": {"electrons_per_atom": 3.0, "centre_eV": -3.87, "lower_mark_eV": -6.0, "upper_mark_eV": -0.8}, "Si 3p": {"electrons_per_atom": 2.9, "centre_eV": -4.02, "lower_mark_eV": -6.1, "upper_mark_eV": -0.8}}, "states_at_the_fermi_level_per_eV_per_atom": 0.39, "mean_states_per_eV_per_atom_in_ranges_from_the_fermi_level": {"−1.5 to 0 eV": 0.44, "−0.3 to 0 eV": 0.34, "0 to 0.3 eV": 0.42, "0 to 1.5 eV": 0.49}, "shares_at_the_fermi_level_percent": {"Sc 3d": 36, "Pd 4d": 24, "Si 3p": 13, "Ge 4p": 13, "Ge 4s": 1, "the rest": 14}, "states_at_the_fermi_level_per_eV_per_atom_of_its_element": {"Sc 3d": 0.56, "Pd 4d": 0.19, "Ge 4s": 0.021, "Ge 4p": 0.4, "Si 3p": 0.4}}, "ground_state": {"method": "r²SCAN", "program": "our DFT code", "energy_above_hull_meV_per_atom": 39, "magnetic_order": "none"}, "notes_on_the_results": {"notes": ["Within 1.5 eV of the Fermi level the density of states, per eV and atom and averaged over about 0.1 eV, is highest (0.71) at +0.60 eV. It stays above half of that from −0.13 to +1.33 eV. Within 1.5 eV of the Fermi level it is lowest (0.31) at +1.40 eV."]}, "run_times": {"this_property": ["Our DFT code, r²SCAN single point with density of states (8 atoms, 500 k-points, 3,249-point k-mesh for the density of states): 55 s on 16 vCPUs (AMD EPYC)."]}}